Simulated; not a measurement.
{"formula": "CsZn2HP2O8", "space_group": "Cmce", "property": "dielectric response", "method": {"name": "r²SCAN perturbation theory, at 0 K", "program": "dft", "known_error": "In our tests against measurements, in r²SCAN, electronic permittivities of main-group and closed-shell compounds were typically 4% too high (65 crystals), but no tested crystal was molecular or hydrogen-bonded."}, "notes": ["The indices and the reflectance, at normal incidence, hold well below the gap and above the vibrations, and the polarisability is by Clausius and Mossotti's relation. A single permittivity is a mean over directions, and the single index and the reflectance follow from the mean electronic permittivity. The principal indices are listed lowest first, and the birefringence is their spread.", "Tensors have x along a and y in the plane of a and b, and a Born tensor is that of the atom at its site's listed position, with a row for each direction of the field. An element's sites are numbered in the structure's order.", "The listed frequencies are harmonic, at Γ and transverse, with each degenerate set given once, and a negative one is imaginary. Stability away from Γ wasn't calculated.", "The remaining notes are on the crystal's structure and ground state.", "The gap in r²SCAN is typically 20 to 30% too narrow, by our tests."], "caution": "Some of these results are doubtful; see the notes after them.", "structure": {"cell": {"a": 6.572, "b": 15.94, "c": 7.806}, "sites": [["Cs", "4a", 0, 0, 0], ["Zn", "8e", 0.25, 0.2325, 0.25], ["H", "4b", 0.5, 0, 0], ["P", "8f", 0, 0.1426, 0.5416], ["O", "8f", 0, 0.0522, 0.611], ["O", "8f", 0, 0.203, 0.7016], ["O", "16g", 0.1946, 0.1585, 0.4397]], "relaxed_in": "r²SCAN", "starting_structure": "a calculated one from the Materials Project"}, "values": {"static_permittivity": null, "electronic_permittivity": 2.52, "ionic_permittivity": null, "refractive_index": 1.59, "principal_refractive_indices": [1.58, 1.583, 1.597], "birefringence": 0.017, "reflectance_below_the_gap": 0.051, "electronic_polarisability_Å3_per_formula_unit": 16.4, "static_permittivity_tensor": null, "electronic_permittivity_tensor": [[2.51, 0, 0], [0, 2.55, 0], [0, 0, 2.5]], "born_charges_e": [{"site": "Cs", "mean": 1.34, "tensor": [[1.37, 0, 0], [0, 1.37, -0.12], [0, -0.09, 1.28]]}, {"site": "Zn", "mean": 2.09, "tensor": [[2.16, 0, -0.18], [0, 1.86, 0], [0.19, 0, 2.25]]}, {"site": "H", "mean": 1.11, "tensor": [[0.34, 0, 0], [0, 2.09, -1.64], [0, -0.77, 0.88]]}, {"site": "P", "mean": 3.39, "tensor": [[3.27, 0, 0], [0, 3.63, -0.1], [0, 0.22, 3.26]]}, {"site": "O1", "mean": -1.75, "tensor": [[-0.99, 0, 0], [0, -2.85, -0.33], [0, -0.07, -1.4]]}, {"site": "O2", "mean": -1.74, "tensor": [[-1.67, 0, 0], [0, -1.71, -0.75], [0, -0.85, -1.85]]}, {"site": "O3", "mean": -1.61, "tensor": [[-1.82, -0.22, 0.6], [-0.25, -1.32, 0.34], [0.56, 0.31, -1.68]]}], "infrared_active_frequencies_cm-1": [-471, -425, 45, 55, 58, 60, 77, 77, 116, 117, 136, 147, 206, 242, 244, 253, 298, 304, 445, 449, 490, 538, 542, 587, 625, 631, 920, 939, 995, 1056, 1070, 1199, 1203, 1248, 1477, 1481], "permittivity_that_each_adds": null, "other_optical_frequencies_cm-1": [46, 56, 70, 98, 104, 106, 108, 110, 117, 134, 138, 177, 197, 239, 254, 255, 268, 271, 271, 276, 298, 381, 399, 485, 485, 493, 499, 518, 554, 559, 631, 645, 649, 676, 676, 922, 932, 1006, 1010, 1084, 1104, 1110, 1130, 1137, 1205], "highest_polar_longitudinal_frequency_cm-1": 1492}, "ground_state": {"method": "r²SCAN", "program": "dft", "energy_above_hull_meV_per_atom": 0, "magnetic_order": "none"}, "notes_on_the_results": {"notes": ["The static permittivity is too unsure to count as a result. A vibration at Γ is imaginary, at 471i cm⁻¹, so in r²SCAN the crystal would distort, unless zero-point motion or heat holds it. The ions' response holds only at a minimum. Moving the atoms along the vibration at 471i cm⁻¹ would lower the space group to Cmc2_1. From the electrons and the real vibrations alone, the static permittivity would be 6.57 along a, 11.5 along b and 7.42 along c, with a mean of 8.49. That leaves out a polar vibration that came out imaginary or at zero, so a real crystal's value may be far higher for a field along that vibration's dipole.", "The lowest optical vibration's kinetic energy is 65% H, 21% P and 12% O, and the highest one's 96% H.", "A proton lies in a short hydrogen bond, which harmonic vibrations describe poorly.", "The structure's symmetry forbids piezoelectricity."]}, "run_times": {"this_property": ["r²SCAN DFPT Γ-point phonons, permittivity and Born charges with their ground state (28 atoms, 24 k-points, further k-points of its own for the field's response): 74 s on 16 vCPUs (AMD EPYC)."]}}